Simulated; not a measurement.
{"material": "amorphous Si₀.₉Be₀.₁O₁.₉ on GaN", "family": "amorphous insulators on GaN and silicon carbide", "design": {"channel": "GaN", "host": "Si", "guest": "Be", "share": 0.1, "nitrogen": 0}, "what": "one cell of amorphous Si₀.₉Be₀.₁O₁.₉", "formula": "Be4O76Si36", "method": "Quenched from the melt with the learned potential PET-MAD, which also gave the vibrations, and relaxed with its cell in r²SCAN (our DFT code). The gap with vibrations is from one snapshot, so its difference from the gap at rest is noisy. A gap is at Γ. It passes over one filled level for every 20 anions, and up to as many empty ones that are spread over fewer than ten atoms. The optical permittivity is from r²SCAN in VASP.", "check_against_measurements": {"summary": "Barriers for holes were compared with 18 photoemission values from three groups, mostly of simple oxides on GaN. A change of insulator within one group's values was 0.63 eV off, against 1.03 eV for predicting no change, but among the metal oxides alone it was hardly better than predicting no change. Barriers for electrons failed the same check (1.6 eV off, no better than no change), and oxynitrides, the interface's own dipole and the other properties are unchecked.", "properties": {"barrier for holes": {"bar": "missed, with an error in a change of 0.63 eV, where 0.5 was allowed and predicting no change gives 1.03", "least_change_taken_as_resolved": "0.65 eV"}}, "failed": {"barrier for electrons": "an error in a change of 1.63 eV, against a bar of 0.50 and 1.60 for predicting no change"}}, "caveats": ["The hybrid's gaps of these glasses can miss those of real films by about 2 eV either way. Silica's is 9.9 eV against a measured 8.9 (Afanas'ev and Stesmans, 2000), and MgO's barriers on GaN are 2.3 eV for holes and 0.1 for electrons, against a measured 1.2 and 2.8 (Supardan and colleagues, 2019)."], "caution": "Some of these results are doubtful; see the notes after them.", "quench_ps": 13.8, "partly_crystallised": false, "density_g_cm3": 2.163, "optical_permittivity_zz": 2.122, "gap_ev": {"r2scan": 6.174, "hse06": 7.281, "dielectric_dependent_pbe0": 10.351, "dielectric_dependent_pbe0_with_vibrations": 10.062}, "cations": {"Be": {"anions_around": 2.75, "median_bond_angstrom": 1.498}, "Si": {"anions_around": 4.0, "median_bond_angstrom": 1.619}}, "largest_force_left_ev_angstrom": 0.051, "structure_from_learned_potential": {"lattice_angstrom": [[11.988, 0.0, 0.0], [0.0, 11.988, 0.0], [0.0, 0.0, 11.988]], "sites_fractional": [["O", 0.1767, 0.8665, 0.7067], ["Be", 0.702, 0.8284, 0.7642], ["O", 0.7608, 0.4168, 0.9412], ["O", 0.9573, 0.4594, 0.5491], ["Si", 0.9481, 0.2194, 0.8139], ["O", 0.9256, 0.9176, 0.7668], ["Si", 0.8824, 0.8146, 0.2491], ["O", 0.8225, 0.7238, 0.7778], ["Si", 0.5011, 0.6184, 0.0211], ["O", 0.3446, 0.342, 0.5562], ["O", 0.2506, 0.2195, 0.7089], ["Si", 0.889, 0.4415, 0.9064], ["O", 0.2311, 0.2172, 0.9405], ["Si", 0.4519, 0.8146, 0.4111], ["O", 0.6048, 0.1498, 0.118], ["O", 0.4133, 0.9454, 0.4203], ["Si", 0.3567, 0.6578, 0.5837], ["Si", 0.513, 0.2653, 0.8351], ["O", 0.4643, 0.2293, 0.7156], ["Si", 0.2061, 0.8465, 0.1521], ["O", 0.0921, 0.1186, 0.3487], ["O", 0.0683, 0.1597, 0.8091], ["O", 0.3141, 0.9114, 0.111], ["O", 0.9516, 0.3217, 0.9035], ["O", 0.6146, 0.6007, 0.2787], ["Si", 0.7942, 0.0153, 0.3602], ["O", 0.4393, 0.6885, 0.689], ["O", 0.18, 0.2968, 0.2712], ["Si", 0.1137, 0.782, 0.3691], ["O", 0.5701, 0.8003, 0.4735], ["O", 0.7918, 0.3575, 0.5291], ["Si", 0.9314, 0.5174, 0.1296], ["O", 0.3605, 0.7481, 0.4835], ["O", 0.3893, 0.543, 0.5239], ["O", 0.6506, 0.3088, 0.2659], ["O", 0.3554, 0.4084, 0.3406], ["O", 0.9193, 0.2561, 0.3207], ["Si", 0.75, 0.606, 0.2852], ["Si", 0.4559, 0.7489, 0.81], ["O", 0.2221, 0.4978, 0.194], ["O", 0.3833, 0.1358, 0.5364], ["Si", 0.4305, 0.0103, 0.5394], ["Si", 0.1575, 0.6123, 0.2132], ["O", 0.4359, 0.6629, 0.9128], ["Be", 0.3182, 0.0355, 0.1131], ["Si", 0.1405, 0.1724, 0.2326], ["Si", 0.9272, 0.2614, 0.1855], ["O", 0.7334, 0.9284, 0.8563], ["O", 0.0269, 0.5928, 0.184], ["O", 0.5621, 0.0007, 0.5679], ["O", 0.677, 0.5681, 0.8023], ["Si", 0.6484, 0.4653, 0.8861], ["O", 0.9404, 0.5281, 0.9951], ["O", 0.7803, 0.579, 0.6075], ["Si", 0.9207, 0.3284, 0.5757], ["Si", 0.9803, 0.169, 0.4044], ["O", 0.8096, 0.5524, 0.1767], ["O", 0.9944, 0.7723, 0.913], ["O", 0.1588, 0.6559, 0.3422], ["O", 0.7321, 0.9357, 0.4451], ["Si", 0.6939, 0.197, 0.2074], ["Si", 0.1377, 0.7638, 0.6282], ["O", 0.0327, 0.1856, 0.1487], ["Si", 0.3601, 0.2318, 0.6293], ["Si", 0.9817, 0.8532, 0.0234], ["O", 0.7925, 0.5375, 0.3943], ["O", 0.0023, 0.24, 0.5162], ["O", 0.5678, 0.508, 0.9835], ["O", 0.0989, 0.8885, 0.0776], ["O", 0.2542, 0.0346, 0.8215], ["O", 0.4355, 0.5917, 0.1395], ["O", 0.3629, 0.8453, 0.8263], ["O", 0.7041, 0.8459, 0.6425], ["Si", 0.2764, 0.3822, 0.2337], ["Si", 0.2891, 0.9265, 0.749], ["O", 0.3341, 0.3249, 0.1227], ["O", 0.1827, 0.8655, 0.287], ["O", 0.8449, 0.9433, 0.2578], ["O", 0.9143, 0.9635, 0.9811], ["O", 0.9515, 0.388, 0.1535], ["Si", 0.202, 0.1593, 0.8202], ["O", 0.8942, 0.0704, 0.432], ["Si", 0.9482, 0.7855, 0.7861], ["Be", 0.6165, 0.9022, 0.9108], ["O", 0.5794, 0.7135, 0.0867], ["Si", 0.8561, 0.9881, 0.8615], ["O", 0.2095, 0.7106, 0.136], ["Si", 0.7939, 0.594, 0.7402], ["O", 0.5716, 0.161, 0.898], ["O", 0.1194, 0.8059, 0.5015], ["O", 0.5374, 0.3944, 0.4557], ["O", 0.7812, 0.7362, 0.2907], ["Si", 0.4071, 0.422, 0.4666], ["O", 0.4208, 0.3098, 0.9239], ["O", 0.7114, 0.106, 0.3061], ["Si", 0.3414, 0.2477, 0.0134], ["O", 0.9088, 0.7902, 0.1185], ["O", 0.9125, 0.2829, 0.701], ["O", 0.8881, 0.509, 0.7879], ["O", 0.5955, 0.3675, 0.8115], ["Si", 0.5413, 0.0959, 0.0136], ["O", 0.8578, 0.1211, 0.8387], ["O", 0.5805, 0.8041, 0.8276], ["Be", 0.6087, 0.3537, 0.3687], ["O", 0.8093, 0.2172, 0.1379], ["O", 0.0214, 0.7269, 0.6893], ["Si", 0.6446, 0.8951, 0.5373], ["O", 0.229, 0.6637, 0.6308], ["O", 0.404, 0.123, 0.0415], ["O", 0.2378, 0.1083, 0.1734], ["Si", 0.5238, 0.6737, 0.2081], ["O", 0.3618, 0.9519, 0.6394], ["O", 0.9843, 0.791, 0.3327], ["Si", 0.8267, 0.4915, 0.5151], ["O", 0.5565, 0.9667, 0.9971], ["O", 0.4633, 0.7659, 0.2851]]}, "structure_after_r2scan": {"lattice_angstrom": [[12.241, 0.064, -0.014], [0.064, 12.173, -0.17], [-0.014, -0.17, 11.663]], "sites_fractional": [["O", 0.1761, 0.861, 0.728], ["Be", 0.6872, 0.8526, 0.7667], ["O", 0.7573, 0.4221, 0.9455], ["O", 0.956, 0.4402, 0.5453], ["Si", 0.9449, 0.2094, 0.8162], ["O", 0.9204, 0.9019, 0.7694], ["Si", 0.8837, 0.811, 0.2587], ["O", 0.8329, 0.705, 0.7744], ["Si", 0.5049, 0.6222, 0.0156], ["O", 0.3422, 0.3439, 0.5604], ["O", 0.2474, 0.2167, 0.7066], ["Si", 0.8831, 0.4325, 0.9044], ["O", 0.2338, 0.2272, 0.9406], ["Si", 0.4583, 0.8169, 0.4109], ["O", 0.6032, 0.1734, 0.1088], ["O", 0.4128, 0.9433, 0.4193], ["Si", 0.3617, 0.6625, 0.5828], ["Si", 0.5138, 0.26, 0.8334], ["O", 0.4589, 0.2293, 0.7123], ["Si", 0.2088, 0.8443, 0.1534], ["O", 0.0883, 0.1172, 0.334], ["O", 0.0684, 0.163, 0.8107], ["O", 0.3098, 0.912, 0.1081], ["O", 0.9387, 0.3114, 0.9091], ["O", 0.6273, 0.6066, 0.2775], ["Si", 0.7831, 0.0196, 0.3533], ["O", 0.4432, 0.7024, 0.6876], ["O", 0.1769, 0.2981, 0.269], ["Si", 0.1162, 0.7914, 0.3739], ["O", 0.5733, 0.8103, 0.4782], ["O", 0.7909, 0.3456, 0.5264], ["Si", 0.9372, 0.519, 0.1264], ["O", 0.3707, 0.7429, 0.4755], ["O", 0.3923, 0.5425, 0.5332], ["O", 0.6605, 0.3188, 0.268], ["O", 0.3497, 0.409, 0.3463], ["O", 0.9168, 0.2503, 0.3156], ["Si", 0.7599, 0.6002, 0.285], ["Si", 0.4578, 0.7631, 0.8124], ["O", 0.221, 0.4997, 0.1998], ["O", 0.3759, 0.1361, 0.5302], ["Si", 0.4174, 0.011, 0.542], ["Si", 0.1582, 0.6151, 0.2139], ["O", 0.4377, 0.6764, 0.913], ["Be", 0.3136, 0.0349, 0.106], ["Si", 0.1367, 0.1771, 0.221], ["Si", 0.9268, 0.268, 0.1787], ["O", 0.7345, 0.9285, 0.8701], ["O", 0.0316, 0.5958, 0.1776], ["O", 0.5417, 0.9998, 0.5887], ["O", 0.6784, 0.5581, 0.7927], ["Si", 0.648, 0.461, 0.88], ["O", 0.9452, 0.5182, 0.9884], ["O", 0.7843, 0.5684, 0.5978], ["Si", 0.9166, 0.3137, 0.5745], ["Si", 0.9769, 0.1602, 0.3944], ["O", 0.8161, 0.5588, 0.1665], ["O", 0.9956, 0.7629, 0.9158], ["O", 0.151, 0.6634, 0.3458], ["O", 0.7071, 0.9716, 0.4494], ["Si", 0.6984, 0.2103, 0.1978], ["Si", 0.1429, 0.7655, 0.6355], ["O", 0.0313, 0.1953, 0.1352], ["Si", 0.3546, 0.2321, 0.6273], ["Si", 0.9836, 0.8445, 0.0291], ["O", 0.7966, 0.5154, 0.3834], ["O", 0.9977, 0.2248, 0.5145], ["O", 0.5606, 0.5096, 0.97], ["O", 0.0988, 0.8807, 0.0829], ["O", 0.2487, 0.04, 0.8299], ["O", 0.4462, 0.5978, 0.1392], ["O", 0.3706, 0.8624, 0.8292], ["O", 0.7071, 0.8674, 0.6451], ["Si", 0.2714, 0.3835, 0.2375], ["Si", 0.2836, 0.9317, 0.7557], ["O", 0.3351, 0.3266, 0.1274], ["O", 0.1904, 0.8664, 0.2923], ["O", 0.8197, 0.9269, 0.2597], ["O", 0.9178, 0.9542, 0.9892], ["O", 0.9536, 0.3947, 0.1641], ["Si", 0.1992, 0.1635, 0.8215], ["O", 0.8926, 0.0631, 0.4166], ["Si", 0.9485, 0.7721, 0.7859], ["Be", 0.6214, 0.9033, 0.9303], ["O", 0.5897, 0.7114, 0.0804], ["Si", 0.8593, 0.9779, 0.8679], ["O", 0.2143, 0.7092, 0.1378], ["Si", 0.796, 0.5817, 0.7351], ["O", 0.5641, 0.1491, 0.888], ["O", 0.1274, 0.8161, 0.5099], ["O", 0.5325, 0.3919, 0.4593], ["O", 0.8031, 0.7221, 0.3127], ["Si", 0.4054, 0.4219, 0.4726], ["O", 0.4271, 0.3059, 0.9287], ["O", 0.7168, 0.1126, 0.287], ["Si", 0.3439, 0.2478, 0.0154], ["O", 0.9119, 0.7839, 0.125], ["O", 0.9043, 0.2674, 0.701], ["O", 0.8821, 0.4895, 0.7799], ["O", 0.6005, 0.3552, 0.8115], ["Si", 0.5395, 0.1004, 0.0142], ["O", 0.865, 0.1073, 0.842], ["O", 0.5801, 0.8159, 0.8328], ["Be", 0.6088, 0.3554, 0.3726], ["O", 0.8102, 0.2307, 0.1249], ["O", 0.0288, 0.7213, 0.6876], ["Si", 0.6361, 0.9117, 0.5435], ["O", 0.2368, 0.6704, 0.63], ["O", 0.4038, 0.1234, 0.0418], ["O", 0.2317, 0.1129, 0.1577], ["Si", 0.5374, 0.6763, 0.2059], ["O", 0.3367, 0.9576, 0.6339], ["O", 0.9902, 0.8143, 0.3392], ["Si", 0.8297, 0.4749, 0.5085], ["O", 0.5617, 0.9727, 0.0154], ["O", 0.4787, 0.7722, 0.2809]]}, "notes_on_the_results": {"known_limit": "Against 12 measured cases on GaN and SiC, ten of this method's conduction edges were within about 0.8 eV, as often high as low. MgO's was about 3 eV too low, and that of an oxide of Al and Ti 1.5 eV too high. So a change in the barrier for electrons between insulators was no better than predicting none. "}, "run_times": ["r²SCAN and HSE06 on the channel's crystal in our DFT code (4 atoms): 11 s on 16 vCPUs (Intel Xeon).", "melt, quench and vibrations of the glass with PET-MAD, 6 runs (116 atoms): 2,391 to 2,605 s each on 4 vCPUs (AMD EPYC).", "r²SCAN relaxation of the glass in our DFT code, 6 runs (116 atoms): 122 to 390 s each on 16 vCPUs (AMD EPYC, Intel Xeon).", "levels of the glass in our DFT code, once with HSE06 and twice with dielectric-dependent PBE0, 6 runs (116 atoms): 245 to 318 s each on 16 vCPUs (AMD EPYC, Intel Xeon).", "melt and quench of the insulator on the channel with PET-MAD, 10 runs (299 atoms): 760 to 2,266 s each on 16 vCPUs (AMD EPYC, Intel Xeon).", "r²SCAN relaxation of the stack in our DFT code, 10 runs (389 atoms): 322 to 597 s each on 16 vCPUs (AMD EPYC, Intel Xeon)."]}